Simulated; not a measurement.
{"formula": "Sc4BiSb2Se", "space_group": "P2/m", "property": "electric field gradients and quadrupole couplings", "method": {"name": "r²SCAN", "program": "dft", "known_error": "In our tests on 74 crystals, 83 quadrupole couplings of various elements lay typically 10% from the measured ones, and within 25% four times in five, though small ones can be far off."}, "notes": ["The gradients are for atoms at rest. Vzz is the tensor's principal value of largest size. A coupling is the size of eQVzz/h, for the isotope's tabulated quadrupole moment Q (Stone, IAEA, INDC(NDS)-0833, 2021, and for Bi arXiv:2503.19488). A site's number counts its element's sites in the structure's order. The gradients are calculated with harder PAW data than usual, which can change the gradients at elements other than Bi by about a tenth.", "Spin–orbit coupling is left out, which can move the gradients at and beside Bi and Sb. In our tests it moved some heavy elements' by next to nothing, and Bi's in Bi₂Se₃ by over half."], "caution": "Some of these results are doubtful; see the notes after them.", "structure": {"cell": {"a": 7.125, "b": 4.111, "c": 7.134, "beta": 109.38}, "sites": [["Sc", "2m", 0.2473, 0, 0.7426], ["Sc", "2n", 0.2513, 0.5, 0.2582], ["Bi", "1a", 0, 0, 0], ["Sb", "1e", 0.5, 0.5, 0], ["Sb", "1g", 0.5, 0, 0.5], ["Se", "1f", 0, 0.5, 0.5]], "relaxed_in": "r²SCAN", "starting_structure": "a calculated one from the Alexandria database"}, "values": {"sites": {"Sc1": {"Vzz_1e21_V_per_m2": -1.61, "asymmetry": 0.07, "isotope": "45Sc", "quadrupole_coupling_size_MHz": 8.59, "highest_NQR_line_MHz": 1.84}, "Sc2": {"Vzz_1e21_V_per_m2": 1.58, "asymmetry": 0.02, "isotope": "45Sc", "quadrupole_coupling_size_MHz": 8.41, "highest_NQR_line_MHz": 1.8}, "Bi": {"Vzz_1e21_V_per_m2": 1.29, "asymmetry": 0.97, "Vzz_axis": "at 54° to its shortest bond (to Sc)", "isotope": "209Bi", "quadrupole_coupling_size_MHz": 13.2, "highest_NQR_line_MHz": 2.02}, "Sb1": {"Vzz_1e21_V_per_m2": -0.41, "asymmetry": 0.03, "isotope": "121Sb", "quadrupole_coupling_size_MHz": 5.42, "highest_NQR_line_MHz": 1.63}, "Sb2": {"Vzz_1e21_V_per_m2": null}, "Se": {"Vzz_1e21_V_per_m2": 1.6, "asymmetry": 0.55}}}, "ground_state": {"method": "r²SCAN", "program": "dft", "energy_above_hull_meV_per_atom": 33, "magnetic_order": "none"}, "notes_on_the_results": {"notes": ["In 10²¹ V/m², Vzz comes out as +0.18 (asymmetry 0.77) at Sb2. That isn't given as a value, since it changes much with the k-points.", "At Bi, a coarser mesh of k-points changes the gradient by 12%.", "By Löwdin's projections, Bi's p orbital along the axis of Vzz holds 1.34 electrons, and the two across it 1.36 each on average. These counts move charge from anions to cations, so they compare only between sites with like neighbours, and to about 0.03 electron. In our tests an imbalance of under 0.2 electron followed the gradient poorly.", "At Sc1, Sc2, Sb1 and Se, a coarser mesh of k-points may change the gradient by up to a quarter, or by 0.04 × 10²¹ V/m² where it is small.", "Where the asymmetry is near 1, Vzz's sign and axis say little."]}, "run_times": {"this_property": ["r²SCAN single point with electric field gradients, 2 runs (8 atoms, 800 eV cutoff): 54 s (960 k-points) and 1.7 min (1,920 k-points) on 16 vCPUs (AMD EPYC).", "r²SCAN single point (8 atoms, 420 k-points): 16 s on 16 vCPUs (AMD EPYC).", "Together these used 45 vCPU-minutes."]}}